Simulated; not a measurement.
{"formula": "SrGe2B2O8", "space_group": "Pnma", "property": "infrared spectrum", "method": {"name": "r²SCAN, from the harmonic vibrations at Γ and the Born charges", "program": "dft", "known_error": "In our tests of r²SCAN on 200 measured infrared and Raman lines of 41 crystals, half of the frequencies were within 1.6% and nine in ten within 7%, soft ones worst, but no intensity was compared with a measurement."}, "notes": ["By symmetry, the optical modes are 21Ag + 18B1g + 21B2g + 18B3g, seen in Raman spectra alone; 20B1u + 17B2u + 20B3u, seen in infrared spectra alone; and 18Au, seen in neither.", "Only a few kinds of bond are examined in naming a mode's motion, so it may also stretch others.", "The lines are at their harmonic, transverse frequencies. Stability away from Γ wasn't calculated. Intensities are areas, averaged over directions and for a mole of the formula as it's written. A relative one has the largest as 100, and is null where symmetry forbids the line. Brackets give the direction of the field that is absorbed. Only the main shares of the kinetic energy are given.", "The remaining notes are on the crystal's structure and ground state.", "The gap in r²SCAN is typically 20 to 30% too narrow, by our tests."], "structure": {"cell": {"a": 8.271, "b": 8.116, "c": 9.175}, "sites": [["Sr", "4c", 0.1117, 0.25, 0.0702], ["Ge", "8d", 0.052, 0.0528, 0.6898], ["B", "8d", 0.2408, 0.0859, 0.4183], ["O", "4c", 0.3075, 0.25, 0.4357], ["O", "4c", 0.4697, 0.25, 0.8288], ["O", "8d", 0.108, 0.0862, 0.3145], ["O", "8d", 0.1246, 0.0267, 0.8674], ["O", "8d", 0.1951, 0.0038, 0.558]], "relaxed_in": "r²SCAN", "starting_structure": "a measured one from the Crystallography Open Database"}, "values": {"infrared_active_lines": 57, "strongest_line_cm-1": 827, "its_intensity_km_per_mol": 1974, "total_intensity_km_per_mol": 10250, "highest_polar_longitudinal_frequency_cm-1": 1138, "lines": [{"frequency_cm-1": 72, "symmetry": "Ag", "relative_intensity": null, "raman_active": true, "kinetic_energy": "O 56%, Sr 37%"}, {"frequency_cm-1": 74, "symmetry": "B2u (∥ b)", "relative_intensity": 0, "raman_active": false, "kinetic_energy": "O 60%, Ge 31%", "motion": "turns B₂O₇ groups"}, {"frequency_cm-1": 90, "symmetry": "B1g", "relative_intensity": null, "raman_active": true, "kinetic_energy": "O 75%"}, {"frequency_cm-1": 92, "symmetry": "B2g", "relative_intensity": null, "raman_active": true, "kinetic_energy": "Sr 50%, O 47%"}, {"frequency_cm-1": 98, "symmetry": "B3u (∥ a)", "relative_intensity": 0, "raman_active": false, "kinetic_energy": "O 81%"}, {"frequency_cm-1": 99, "symmetry": "Ag", "relative_intensity": null, "raman_active": true, "kinetic_energy": "Sr 67%, O 24%"}, {"frequency_cm-1": 102, "symmetry": "B1u (∥ c)", "relative_intensity": 0, "raman_active": false, "kinetic_energy": "Sr 66%, O 23%"}, {"frequency_cm-1": 105, "symmetry": "B2g", "relative_intensity": null, "raman_active": true, "kinetic_energy": "Sr 43%, Ge 31%, O 25%"}, {"frequency_cm-1": 106, "symmetry": "B3g", "relative_intensity": null, "raman_active": true, "kinetic_energy": "Sr 77%, O 15%"}, {"frequency_cm-1": 112, "symmetry": "Au", "relative_intensity": null, "raman_active": false, "kinetic_energy": "Sr 57%, Ge 20%, O 19%"}, {"frequency_cm-1": 121, "symmetry": "Ag", "relative_intensity": null, "raman_active": true, "kinetic_energy": "Ge 35%, O 34%, Sr 28%"}, {"frequency_cm-1": 124, "symmetry": "Au", "relative_intensity": null, "raman_active": false, "kinetic_energy": "Ge 35%, O 32%, Sr 29%"}, {"frequency_cm-1": 128, "symmetry": "B3u (∥ a)", "relative_intensity": 0, "raman_active": false, "kinetic_energy": "Sr 91%"}, {"frequency_cm-1": 128, "symmetry": "B1g", "relative_intensity": null, "raman_active": true, "kinetic_energy": "Sr 56%, Ge 33%"}, {"frequency_cm-1": 129, "symmetry": "B1u (∥ c)", "relative_intensity": 0, "raman_active": false, "kinetic_energy": "O 66%, Ge 18%"}, {"frequency_cm-1": 132, "symmetry": "B2g", "relative_intensity": null, "raman_active": true, "kinetic_energy": "Sr 66%, O 24%"}, {"frequency_cm-1": 141, "symmetry": "B1u (∥ c)", "relative_intensity": 4, "raman_active": false, "kinetic_energy": "Sr 56%, O 33%"}, {"frequency_cm-1": 144, "symmetry": "Au", "relative_intensity": null, "raman_active": false, "kinetic_energy": "Ge 63%, O 29%"}, {"frequency_cm-1": 145, "symmetry": "B3u (∥ a)", "relative_intensity": 4, "raman_active": false, "kinetic_energy": "Sr 60%, O 25%"}, {"frequency_cm-1": 146, "symmetry": "Ag", "relative_intensity": null, "raman_active": true, "kinetic_energy": "O 57%, Sr 25%, Ge 16%"}, {"frequency_cm-1": 146, "symmetry": "B2u (∥ b)", "relative_intensity": 4, "raman_active": false, "kinetic_energy": "Sr 70%, Ge 20%"}, {"frequency_cm-1": 147, "symmetry": "B1g", "relative_intensity": null, "raman_active": true, "kinetic_energy": "O 46%, Ge 35%, Sr 16%"}, {"frequency_cm-1": 151, "symmetry": "B3g", "relative_intensity": null, "raman_active": true, "kinetic_energy": "Ge 70%, O 25%"}, {"frequency_cm-1": 160, "symmetry": "B2g", "relative_intensity": null, "raman_active": true, "kinetic_energy": "O 46%, Sr 30%, Ge 24%"}, {"frequency_cm-1": 164, "symmetry": "B3g", "relative_intensity": null, "raman_active": true, "kinetic_energy": "O 76%, Ge 23%", "motion": "bends B₂O₇ groups"}, {"frequency_cm-1": 167, "symmetry": "Ag", "relative_intensity": null, "raman_active": true, "kinetic_energy": "O 59%, Sr 27%"}, {"frequency_cm-1": 170, "symmetry": "Au", "relative_intensity": null, "raman_active": false, "kinetic_energy": "O 73%, Ge 19%"}, {"frequency_cm-1": 172, "symmetry": "B1g", "relative_intensity": null, "raman_active": true, "kinetic_energy": "Ge 47%, O 47%"}, {"frequency_cm-1": 180, "symmetry": "B1u (∥ c)", "relative_intensity": 1, "raman_active": false, "kinetic_energy": "O 43%, Sr 31%, Ge 23%"}, {"frequency_cm-1": 181, "symmetry": "Ag", "relative_intensity": null, "raman_active": true, "kinetic_energy": "Ge 53%, O 34%"}, {"frequency_cm-1": 196, "symmetry": "B3g", "relative_intensity": null, "raman_active": true, "kinetic_energy": "O 44%, Ge 39%"}, {"frequency_cm-1": 197, "symmetry": "B2g", "relative_intensity": null, "raman_active": true, "kinetic_energy": "O 70%, Ge 26%"}, {"frequency_cm-1": 208, "symmetry": "B3u (∥ a)", "relative_intensity": 0, "raman_active": false, "kinetic_energy": "O 64%, Ge 29%"}, {"frequency_cm-1": 212, "symmetry": "Au", "relative_intensity": null, "raman_active": false, "kinetic_energy": "O 73%, Ge 20%"}, {"frequency_cm-1": 212, "symmetry": "B3u (∥ a)", "relative_intensity": 2, "raman_active": false, "kinetic_energy": "O 64%, Ge 32%"}, {"frequency_cm-1": 214, "symmetry": "B1g", "relative_intensity": null, "raman_active": true, "kinetic_energy": "Ge 49%, O 37%"}, {"frequency_cm-1": 220, "symmetry": "B1u (∥ c)", "relative_intensity": 0, "raman_active": false, "kinetic_energy": "O 78%"}, {"frequency_cm-1": 226, "symmetry": "B2u (∥ b)", "relative_intensity": 0, "raman_active": false, "kinetic_energy": "Ge 58%, O 40%"}, {"frequency_cm-1": 232, "symmetry": "B2g", "relative_intensity": null, "raman_active": true, "kinetic_energy": "O 78%, Ge 15%"}, {"frequency_cm-1": 232, "symmetry": "B3g", "relative_intensity": null, "raman_active": true, "kinetic_energy": "O 65%, Ge 27%"}, {"frequency_cm-1": 236, "symmetry": "B2u (∥ b)", "relative_intensity": 0, "raman_active": false, "kinetic_energy": "O 71%, Ge 26%"}, {"frequency_cm-1": 237, "symmetry": "Ag", "relative_intensity": null, "raman_active": true, "kinetic_energy": "O 72%, Ge 25%"}, {"frequency_cm-1": 243, "symmetry": "B1g", "relative_intensity": null, "raman_active": true, "kinetic_energy": "O 52%, Ge 40%"}, {"frequency_cm-1": 243, "symmetry": "B3u (∥ a)", "relative_intensity": 0, "raman_active": false, "kinetic_energy": "O 81%"}, {"frequency_cm-1": 244, "symmetry": "B1u (∥ c)", "relative_intensity": 4, "raman_active": false, "kinetic_energy": "O 83%"}, {"frequency_cm-1": 246, "symmetry": "Au", "relative_intensity": null, "raman_active": false, "kinetic_energy": "O 65%, Ge 24%"}, {"frequency_cm-1": 252, "symmetry": "B2g", "relative_intensity": null, "raman_active": true, "kinetic_energy": "O 58%, Ge 33%"}, {"frequency_cm-1": 258, "symmetry": "B3g", "relative_intensity": null, "raman_active": true, "kinetic_energy": "O 66%, Ge 22%"}, {"frequency_cm-1": 266, "symmetry": "B1u (∥ c)", "relative_intensity": 0, "raman_active": false, "kinetic_energy": "O 54%, Ge 45%"}, {"frequency_cm-1": 269, "symmetry": "Au", "relative_intensity": null, "raman_active": false, "kinetic_energy": "Ge 57%, O 41%"}, {"frequency_cm-1": 271, "symmetry": "Ag", "relative_intensity": null, "raman_active": true, "kinetic_energy": "O 80%"}, {"frequency_cm-1": 273, "symmetry": "B2g", "relative_intensity": null, "raman_active": true, "kinetic_energy": "O 83%", "motion": "shifts B₂O₇ groups"}, {"frequency_cm-1": 274, "symmetry": "B2u (∥ b)", "relative_intensity": 8, "raman_active": false, "kinetic_energy": "O 46%, Ge 44%"}, {"frequency_cm-1": 278, "symmetry": "B3u (∥ a)", "relative_intensity": 12, "raman_active": false, "kinetic_energy": "O 59%, Ge 37%"}, {"frequency_cm-1": 279, "symmetry": "B1u (∥ c)", "relative_intensity": 12, "raman_active": false, "kinetic_energy": "O 70%, Ge 27%"}, {"frequency_cm-1": 283, "symmetry": "B3g", "relative_intensity": null, "raman_active": true, "kinetic_energy": "Ge 56%, O 37%"}, {"frequency_cm-1": 287, "symmetry": "B1g", "relative_intensity": null, "raman_active": true, "kinetic_energy": "O 56%, Ge 29%"}, {"frequency_cm-1": 295, "symmetry": "Ag", "relative_intensity": null, "raman_active": true, "kinetic_energy": "O 56%, Ge 41%"}, {"frequency_cm-1": 300, "symmetry": "B2u (∥ b)", "relative_intensity": 2, "raman_active": false, "kinetic_energy": "O 70%, Ge 29%", "motion": "bends B₂O₇ groups"}, {"frequency_cm-1": 304, "symmetry": "B2g", "relative_intensity": null, "raman_active": true, "kinetic_energy": "Ge 51%, O 46%"}, {"frequency_cm-1": 327, "symmetry": "B3u (∥ a)", "relative_intensity": 0, "raman_active": false, "kinetic_energy": "O 54%, Ge 41%"}, {"frequency_cm-1": 346, "symmetry": "B2u (∥ b)", "relative_intensity": 5, "raman_active": false, "kinetic_energy": "O 80%", "motion": "bends B₂O₇ groups"}, {"frequency_cm-1": 362, "symmetry": "Au", "relative_intensity": null, "raman_active": false, "kinetic_energy": "O 90%", "motion": "bends B₂O₇ groups"}, {"frequency_cm-1": 368, "symmetry": "B1g", "relative_intensity": null, "raman_active": true, "kinetic_energy": "O 92%", "motion": "bends B₂O₇ groups"}, {"frequency_cm-1": 371, "symmetry": "B1u (∥ c)", "relative_intensity": 2, "raman_active": false, "kinetic_energy": "O 84%", "motion": "bends B₂O₇ groups"}, {"frequency_cm-1": 374, "symmetry": "B2g", "relative_intensity": null, "raman_active": true, "kinetic_energy": "O 82%", "motion": "bends B₂O₇ groups"}, {"frequency_cm-1": 383, "symmetry": "B3u (∥ a)", "relative_intensity": 0, "raman_active": false, "kinetic_energy": "O 97%", "motion": "bends B₂O₇ groups"}, {"frequency_cm-1": 384, "symmetry": "B3g", "relative_intensity": null, "raman_active": true, "kinetic_energy": "O 81%", "motion": "bends B₂O₇ groups"}, {"frequency_cm-1": 384, "symmetry": "Ag", "relative_intensity": null, "raman_active": true, "kinetic_energy": "O 89%", "motion": "bends B₂O₇ groups"}, {"frequency_cm-1": 414, "symmetry": "B3u (∥ a)", "relative_intensity": 0, "raman_active": false, "kinetic_energy": "O 86%", "motion": "bends B₂O₇ groups"}, {"frequency_cm-1": 425, "symmetry": "B1u (∥ c)", "relative_intensity": 3, "raman_active": false, "kinetic_energy": "O 90%", "motion": "bends B₂O₇ groups"}, {"frequency_cm-1": 437, "symmetry": "Ag", "relative_intensity": null, "raman_active": true, "kinetic_energy": "O 97%", "motion": "bends B₂O₇ groups"}, {"frequency_cm-1": 451, "symmetry": "B2g", "relative_intensity": null, "raman_active": true, "kinetic_energy": "O 81%", "motion": "bends B₂O₇ groups"}, {"frequency_cm-1": 461, "symmetry": "B3u (∥ a)", "relative_intensity": 7, "raman_active": false, "kinetic_energy": "O 91%"}, {"frequency_cm-1": 472, "symmetry": "Ag", "relative_intensity": null, "raman_active": true, "kinetic_energy": "O 80%", "motion": "bends B₂O₇ groups"}, {"frequency_cm-1": 475, "symmetry": "B2g", "relative_intensity": null, "raman_active": true, "kinetic_energy": "O 80%", "motion": "bends B₂O₇ groups"}, {"frequency_cm-1": 478, "symmetry": "B1u (∥ c)", "relative_intensity": 0, "raman_active": false, "kinetic_energy": "O 83%", "motion": "bends B₂O₇ groups"}, {"frequency_cm-1": 489, "symmetry": "B2g", "relative_intensity": null, "raman_active": true, "kinetic_energy": "O 81%, Ge 15%"}, {"frequency_cm-1": 493, "symmetry": "B2u (∥ b)", "relative_intensity": 0, "raman_active": false, "kinetic_energy": "O 97%", "motion": "bends B₂O₇ groups"}, {"frequency_cm-1": 501, "symmetry": "Ag", "relative_intensity": null, "raman_active": true, "kinetic_energy": "O 67%, Ge 33%"}, {"frequency_cm-1": 507, "symmetry": "B3g", "relative_intensity": null, "raman_active": true, "kinetic_energy": "O 94%", "motion": "bends B₂O₇ groups"}, {"frequency_cm-1": 519, "symmetry": "B3u (∥ a)", "relative_intensity": 0, "raman_active": false, "kinetic_energy": "O 62%, Ge 30%"}, {"frequency_cm-1": 526, "symmetry": "B1u (∥ c)", "relative_intensity": 1, "raman_active": false, "kinetic_energy": "O 66%, Ge 32%"}, {"frequency_cm-1": 529, "symmetry": "B1g", "relative_intensity": null, "raman_active": true, "kinetic_energy": "O 92%", "motion": "bends B₂O₇ groups"}, {"frequency_cm-1": 529, "symmetry": "Au", "relative_intensity": null, "raman_active": false, "kinetic_energy": "O 91%", "motion": "bends B₂O₇ groups"}, {"frequency_cm-1": 554, "symmetry": "B2g", "relative_intensity": null, "raman_active": true, "kinetic_energy": "O 88%"}, {"frequency_cm-1": 555, "symmetry": "B3u (∥ a)", "relative_intensity": 3, "raman_active": false, "kinetic_energy": "O 86%"}, {"frequency_cm-1": 573, "symmetry": "Au", "relative_intensity": null, "raman_active": false, "kinetic_energy": "O 87%", "motion": "bends B₂O₇ groups"}, {"frequency_cm-1": 574, "symmetry": "Ag", "relative_intensity": null, "raman_active": true, "kinetic_energy": "O 92%", "motion": "bends B₂O₇ groups"}, {"frequency_cm-1": 575, "symmetry": "B3g", "relative_intensity": null, "raman_active": true, "kinetic_energy": "O 90%", "motion": "bends B₂O₇ groups"}, {"frequency_cm-1": 576, "symmetry": "B2u (∥ b)", "relative_intensity": 5, "raman_active": false, "kinetic_energy": "O 86%", "motion": "bends B₂O₇ groups"}, {"frequency_cm-1": 580, "symmetry": "B1g", "relative_intensity": null, "raman_active": true, "kinetic_energy": "O 89%", "motion": "bends B₂O₇ groups"}, {"frequency_cm-1": 581, "symmetry": "B1u (∥ c)", "relative_intensity": 4, "raman_active": false, "kinetic_energy": "O 87%", "motion": "bends B₂O₇ groups"}, {"frequency_cm-1": 603, "symmetry": "B3u (∥ a)", "relative_intensity": 7, "raman_active": false, "kinetic_energy": "O 89%", "motion": "bends B₂O₇ groups"}, {"frequency_cm-1": 610, "symmetry": "B1u (∥ c)", "relative_intensity": 1, "raman_active": false, "kinetic_energy": "O 89%", "motion": "bends B₂O₇ groups"}, {"frequency_cm-1": 617, "symmetry": "Ag", "relative_intensity": null, "raman_active": true, "kinetic_energy": "O 82%"}, {"frequency_cm-1": 624, "symmetry": "B2g", "relative_intensity": null, "raman_active": true, "kinetic_energy": "O 86%", "motion": "bends B₂O₇ groups"}, {"frequency_cm-1": 635, "symmetry": "B1g", "relative_intensity": null, "raman_active": true, "kinetic_energy": "O 64%, B 34%", "motion": "bends B₂O₇ groups"}, {"frequency_cm-1": 641, "symmetry": "B2u (∥ b)", "relative_intensity": 12, "raman_active": false, "kinetic_energy": "O 61%, B 34%", "motion": "bends B₂O₇ groups"}, {"frequency_cm-1": 644, "symmetry": "B3g", "relative_intensity": null, "raman_active": true, "kinetic_energy": "O 58%, B 34%", "motion": "bends B₂O₇ groups"}, {"frequency_cm-1": 654, "symmetry": "Au", "relative_intensity": null, "raman_active": false, "kinetic_energy": "O 62%, B 29%", "motion": "bends B₂O₇ groups"}, {"frequency_cm-1": 705, "symmetry": "B3g", "relative_intensity": null, "raman_active": true, "kinetic_energy": "O 56%, B 40%", "motion": "bends B₂O₇ groups"}, {"frequency_cm-1": 708, "symmetry": "B2u (∥ b)", "relative_intensity": 2, "raman_active": false, "kinetic_energy": "O 58%, B 32%", "motion": "stretches Ge–O"}, {"frequency_cm-1": 725, "symmetry": "B3u (∥ a)", "relative_intensity": 3, "raman_active": false, "kinetic_energy": "O 66%, B 25%", "motion": "bends B₂O₇ groups"}, {"frequency_cm-1": 731, "symmetry": "Au", "relative_intensity": null, "raman_active": false, "kinetic_energy": "O 51%, B 33%, Ge 17%", "motion": "stretches Ge–O"}, {"frequency_cm-1": 732, "symmetry": "B2g", "relative_intensity": null, "raman_active": true, "kinetic_energy": "O 68%, B 23%", "motion": "stretches Ge–O"}, {"frequency_cm-1": 737, "symmetry": "B1g", "relative_intensity": null, "raman_active": true, "kinetic_energy": "O 66%, Ge 19%", "motion": "stretches Ge–O"}, {"frequency_cm-1": 741, "symmetry": "B1u (∥ c)", "relative_intensity": 9, "raman_active": false, "kinetic_energy": "O 67%, B 18%", "motion": "stretches Ge–O"}, {"frequency_cm-1": 750, "symmetry": "Ag", "relative_intensity": null, "raman_active": true, "kinetic_energy": "O 77%, Ge 17%", "motion": "stretches Ge–O"}, {"frequency_cm-1": 780, "symmetry": "Au", "relative_intensity": null, "raman_active": false, "kinetic_energy": "O 62%, B 34%", "motion": "bends B₂O₇ groups"}, {"frequency_cm-1": 796, "symmetry": "B2u (∥ b)", "relative_intensity": 53, "raman_active": false, "kinetic_energy": "O 50%, B 43%", "motion": "stretches Ge–O"}, {"frequency_cm-1": 797, "symmetry": "B3g", "relative_intensity": null, "raman_active": true, "kinetic_energy": "O 66%, B 26%", "motion": "stretches Ge–O"}, {"frequency_cm-1": 804, "symmetry": "B1g", "relative_intensity": null, "raman_active": true, "kinetic_energy": "B 61%, O 36%", "motion": "stretches B–O antisymmetrically"}, {"frequency_cm-1": 812, "symmetry": "Au", "relative_intensity": null, "raman_active": false, "kinetic_energy": "B 55%, O 43%", "motion": "stretches B–O antisymmetrically"}, {"frequency_cm-1": 816, "symmetry": "B1g", "relative_intensity": null, "raman_active": true, "kinetic_energy": "O 61%, B 32%", "motion": "bends B₂O₇ groups"}, {"frequency_cm-1": 824, "symmetry": "B2u (∥ b)", "relative_intensity": 5, "raman_active": false, "kinetic_energy": "O 71%, B 26%", "motion": "stretches Ge–O"}, {"frequency_cm-1": 825, "symmetry": "Ag", "relative_intensity": null, "raman_active": true, "kinetic_energy": "B 60%, O 38%", "motion": "stretches B–O antisymmetrically"}, {"frequency_cm-1": 827, "symmetry": "B1u (∥ c)", "relative_intensity": 100, "raman_active": false, "kinetic_energy": "B 65%, O 35%", "motion": "stretches B–O antisymmetrically"}, {"frequency_cm-1": 842, "symmetry": "B3u (∥ a)", "relative_intensity": 32, "raman_active": false, "kinetic_energy": "O 82%", "motion": "stretches Ge–O"}, {"frequency_cm-1": 845, "symmetry": "B3g", "relative_intensity": null, "raman_active": true, "kinetic_energy": "O 78%", "motion": "stretches Ge–O"}, {"frequency_cm-1": 855, "symmetry": "B1u (∥ c)", "relative_intensity": 0, "raman_active": false, "kinetic_energy": "O 73%, B 23%", "motion": "bends B₂O₇ groups"}, {"frequency_cm-1": 862, "symmetry": "B2g", "relative_intensity": null, "raman_active": true, "kinetic_energy": "O 85%", "motion": "bends B₂O₇ groups"}, {"frequency_cm-1": 868, "symmetry": "Ag", "relative_intensity": null, "raman_active": true, "kinetic_energy": "O 77%, B 17%", "motion": "bends B₂O₇ groups"}, {"frequency_cm-1": 875, "symmetry": "Au", "relative_intensity": null, "raman_active": false, "kinetic_energy": "O 85%", "motion": "stretches Ge–O"}, {"frequency_cm-1": 876, "symmetry": "B1g", "relative_intensity": null, "raman_active": true, "kinetic_energy": "O 77%, B 16%", "motion": "stretches Ge–O"}, {"frequency_cm-1": 881, "symmetry": "B2u (∥ b)", "relative_intensity": 0, "raman_active": false, "kinetic_energy": "O 77%, B 17%", "motion": "stretches Ge–O"}, {"frequency_cm-1": 887, "symmetry": "B3g", "relative_intensity": null, "raman_active": true, "kinetic_energy": "O 76%, B 19%", "motion": "stretches B–O"}, {"frequency_cm-1": 889, "symmetry": "B3u (∥ a)", "relative_intensity": 64, "raman_active": false, "kinetic_energy": "B 63%, O 33%", "motion": "stretches B–O antisymmetrically"}, {"frequency_cm-1": 898, "symmetry": "Au", "relative_intensity": null, "raman_active": false, "kinetic_energy": "O 75%, B 23%", "motion": "stretches B–O"}, {"frequency_cm-1": 901, "symmetry": "Ag", "relative_intensity": null, "raman_active": true, "kinetic_energy": "O 75%, B 23%", "motion": "stretches B–O symmetrically"}, {"frequency_cm-1": 909, "symmetry": "B2u (∥ b)", "relative_intensity": 48, "raman_active": false, "kinetic_energy": "O 65%, B 32%", "motion": "stretches B–O"}, {"frequency_cm-1": 912, "symmetry": "B1g", "relative_intensity": null, "raman_active": true, "kinetic_energy": "O 59%, B 39%", "motion": "stretches B–O antisymmetrically"}, {"frequency_cm-1": 913, "symmetry": "B2g", "relative_intensity": null, "raman_active": true, "kinetic_energy": "O 50%, B 47%", "motion": "stretches B–O"}, {"frequency_cm-1": 915, "symmetry": "B3g", "relative_intensity": null, "raman_active": true, "kinetic_energy": "B 55%, O 43%", "motion": "stretches B–O antisymmetrically"}, {"frequency_cm-1": 920, "symmetry": "B1u (∥ c)", "relative_intensity": 0, "raman_active": false, "kinetic_energy": "O 70%, B 22%", "motion": "stretches B–O symmetrically"}, {"frequency_cm-1": 923, "symmetry": "B3u (∥ a)", "relative_intensity": 2, "raman_active": false, "kinetic_energy": "O 72%, B 21%", "motion": "stretches B–O symmetrically"}, {"frequency_cm-1": 926, "symmetry": "Ag", "relative_intensity": null, "raman_active": true, "kinetic_energy": "B 80%, O 20%", "motion": "stretches B–O antisymmetrically"}, {"frequency_cm-1": 929, "symmetry": "B2g", "relative_intensity": null, "raman_active": true, "kinetic_energy": "O 55%, B 37%", "motion": "stretches Ge–O"}, {"frequency_cm-1": 977, "symmetry": "B2g", "relative_intensity": null, "raman_active": true, "kinetic_energy": "B 69%, O 30%", "motion": "stretches B–O"}, {"frequency_cm-1": 978, "symmetry": "B1g", "relative_intensity": null, "raman_active": true, "kinetic_energy": "O 79%, B 20%", "motion": "stretches B–O"}, {"frequency_cm-1": 1012, "symmetry": "B3g", "relative_intensity": null, "raman_active": true, "kinetic_energy": "O 55%, B 44%", "motion": "stretches B–O antisymmetrically"}, {"frequency_cm-1": 1028, "symmetry": "B2u (∥ b)", "relative_intensity": 9, "raman_active": false, "kinetic_energy": "O 63%, B 36%", "motion": "stretches B–O antisymmetrically"}, {"frequency_cm-1": 1030, "symmetry": "Au", "relative_intensity": null, "raman_active": false, "kinetic_energy": "O 52%, B 48%", "motion": "stretches B–O antisymmetrically"}, {"frequency_cm-1": 1031, "symmetry": "B1u (∥ c)", "relative_intensity": 16, "raman_active": false, "kinetic_energy": "B 61%, O 38%", "motion": "stretches B–O"}, {"frequency_cm-1": 1049, "symmetry": "B3u (∥ a)", "relative_intensity": 6, "raman_active": false, "kinetic_energy": "B 65%, O 34%", "motion": "stretches B–O"}, {"frequency_cm-1": 1050, "symmetry": "Au", "relative_intensity": null, "raman_active": false, "kinetic_energy": "O 71%, B 27%", "motion": "stretches B–O antisymmetrically"}, {"frequency_cm-1": 1050, "symmetry": "B3g", "relative_intensity": null, "raman_active": true, "kinetic_energy": "O 74%, B 24%", "motion": "stretches B–O antisymmetrically"}, {"frequency_cm-1": 1051, "symmetry": "B2u (∥ b)", "relative_intensity": 20, "raman_active": false, "kinetic_energy": "O 62%, B 36%", "motion": "stretches B–O antisymmetrically"}, {"frequency_cm-1": 1070, "symmetry": "Ag", "relative_intensity": null, "raman_active": true, "kinetic_energy": "B 64%, O 35%", "motion": "stretches B–O symmetrically"}, {"frequency_cm-1": 1073, "symmetry": "B1g", "relative_intensity": null, "raman_active": true, "kinetic_energy": "O 61%, B 37%", "motion": "stretches B–O antisymmetrically"}, {"frequency_cm-1": 1081, "symmetry": "B1u (∥ c)", "relative_intensity": 15, "raman_active": false, "kinetic_energy": "B 67%, O 33%", "motion": "stretches B–O"}, {"frequency_cm-1": 1083, "symmetry": "B3u (∥ a)", "relative_intensity": 23, "raman_active": false, "kinetic_energy": "B 62%, O 37%", "motion": "stretches B–O"}, {"frequency_cm-1": 1116, "symmetry": "B2g", "relative_intensity": null, "raman_active": true, "kinetic_energy": "B 63%, O 36%", "motion": "stretches B–O"}]}, "ground_state": {"method": "r²SCAN", "program": "dft", "energy_above_hull_meV_per_atom": 6, "magnetic_order": "none"}, "notes_on_the_results": {"notes": ["The Born charges, as means over directions and each element's atoms, are 2.57 for Sr, 3.27 for Ge, 2.63 for B and −1.79 for O. A line's dipole needn't follow from the mean Born charges, since their principal values run from −2.90 to −1.08 for O."]}, "run_times": {"this_property": ["r²SCAN DFPT Γ-point phonons, permittivity and Born charges with their ground state (52 atoms, 3×3×3 k-mesh, further k-points of its own for the field's response): 3.8 min on 16 vCPUs (AMD EPYC)."]}}